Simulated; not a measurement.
{"formula": "Ca2Nb2O7", "space_group": "P2_1", "property": "band gap", "method": {"name": "HSE06, without phonons or spin–orbit coupling, but for the values that name the coupling", "program": "dft", "known_error": "In our tests on 35 oxides of early transition metals to which it gave over 4 eV, HSE06's gap was always wider than the measured one, mostly an edge of absorption, by 1.0 eV on average."}, "values": {"band_gap_eV": 4.61, "gap_type": "direct", "valence_top_at": "Γ", "conduction_bottom_at": "Γ", "least_direct_gap_eV": 4.61, "band_gap_with_spin_orbit_eV": 4.6}, "measured": ["Measured on Ca2Nb2O7 (phase not stated): band gap 4.3 eV (powder)."], "structure": {"cell": {"a": 7.677, "b": 5.484, "c": 13.432, "beta": 98.31}, "sites": [["Ca", "2a", 0.1398, 0, 0.0661], ["Ca", "2a", 0.2299, 0.4196, 0.4143], ["Ca", "2a", 0.2829, 0.9035, 0.6233], ["Ca", "2a", 0.3582, 0.4278, 0.8982], ["Nb", "2a", 0.0323, 0.4177, 0.616], ["Nb", "2a", 0.0784, 0.9368, 0.823], ["Nb", "2a", 0.4119, 0.4411, 0.1742], ["Nb", "2a", 0.474, 0.9172, 0.382], ["O", "2a", 0.0163, 0.0981, 0.6807], ["O", "2a", 0.05, 0.6867, 0.52], ["O", "2a", 0.0731, 0.206, 0.9047], ["O", "2a", 0.1171, 0.6111, 0.7244], ["O", "2a", 0.1358, 0.716, 0.9269], ["O", "2a", 0.1729, 0.3327, 0.1942], ["O", "2a", 0.2225, 0.9837, 0.3899], ["O", "2a", 0.2716, 0.3152, 0.5873], ["O", "2a", 0.3269, 0.0068, 0.8022], ["O", "2a", 0.3664, 0.7328, 0.1148], ["O", "2a", 0.4128, 0.2373, 0.0618], ["O", "2a", 0.4276, 0.5948, 0.3215], ["O", "2a", 0.4608, 0.685, 0.5213], ["O", "2a", 0.4963, 0.6081, 0.7274]], "relaxed_in": "r²SCAN", "starting_structure": "a calculated one from the Materials Project"}, "ground_state": {"method": "r²SCAN", "program": "dft", "energy_above_hull_meV_per_atom": 0, "band_gap_eV": 3.6, "magnetic_order": "none"}, "notes_on_the_results": {"notes": ["The gap with spin–orbit coupling is HSE06's, less the 0.01 eV that the coupling takes from the gap in r²SCAN on this structure."]}, "run_times": {"this_property": ["HSE06 single point (44 atoms, 12 k-points): 4.7 min on 16 vCPUs (AMD EPYC).", "r²SCAN+SOC single point with band energies (44 atoms, 18 k-points, with a search for the band edges): 89 min on 16 vCPUs (AMD EPYC).", "Together these used 25 vCPU-hours.", "Of these, the runs added for a study of the band edges with spin–orbit coupling used 24 vCPU-hours."]}}